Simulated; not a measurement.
{"formula": "Ba8EuB6N12", "space_group": "Pm-3m", "property": "magnetic ordering temperature, exchange couplings and magnons", "method": {"name": "r²SCAN+U (U = 5.4 eV on Eu) linear response, with a classical Monte Carlo", "program": "The DFT code and UppASD 6.0.2", "known_error": "It gave 0.5 to 2.9 times the measured one, and came within a quarter for none."}, "notes": ["These values belong to the calculated collinear order, which may well not be the real one, and another order would have others.", "The spins are turned slightly, with all the electrons free to relax, and the energy is mapped on E = −Σ J e·e over pairs of unit vectors, so a positive J favours parallel spins.", "The magnons are from linear spin-wave theory without anisotropy.", "The Curie–Weiss temperature is much rougher than an ordering temperature, and can have the wrong sign where couplings compete.", "A coupling's neighbours are the number of such pairs that an atom of its first site has, on average.", "With the same couplings, quantum spins S would have mean-field and Curie–Weiss temperatures (S + 1)/S times as large as these classical ones.", "The model leaves out the spins' dipolar energy, which matters where they order at a few kelvin.", "With a U the couplings and magnons may still be too strong. Classical spins order too low, which can hide that in the temperature.", "The remaining notes are on the crystal's structure and ground state.", "r²SCAN can make the volume of a compound of divalent Eu 5% too small.", "r²SCAN puts europium's filled 4f states too high, so the real gap may be much wider than r²SCAN's.", "r²SCAN can choose the wrong magnetic order, or give one to a crystal that really has none."], "caution": "The crystal's structure or ground state is in some doubt; see the notes after the results.", "values": {"curie_temperature_K": 0.85, "mean_field_temperature_K": 1.2, "curie_weiss_temperature_K": 1.2, "model_keeps_the_order": true, "magnon_bandwidth_meV": 0.17, "spin_wave_stiffness_meV_Å2": 0.92, "exchange_stiffness_pJ_per_m": 0.01, "mean_spins_with_what_they_induce_μB": {"Eu": 7.0}, "chief_couplings": [{"pair": "Eu–Eu", "distance_Å": 7.96, "neighbours": 6, "J_meV": 0.05}]}, "structure": {"cell": {"a": 7.956}, "sites": [["Ba", "8g", 0.2619, 0.2619, 0.2619], ["Eu", "1a", 0, 0, 0], ["B", "3c", 0, 0.5, 0.5], ["B", "3d", 0.5, 0, 0], ["N", "6e", 0.3299, 0, 0], ["N", "6f", 0.1683, 0.5, 0.5]], "relaxed_in": "r²SCAN", "starting_structure": "a calculated one from the Materials Project"}, "ground_state": {"method": "r²SCAN", "program": "dft", "energy_above_hull_meV_per_atom": 0, "magnetic_order": "ferromagnetic", "kind_of_order_is_decided_in_this_method": false}, "notes_on_the_results": {"notes": ["Europium's couplings are weak, so they can be sensitive to the PAW data, to the U, and to the orbitals on which that acts, which here are orthogonalised pseudo-atomic ones.", "In this calculation it is an insulator.", "All of one atom's couplings add up to: Eu +0.30 meV. The model fades them out between 7 and 14 Å, and each sum is of the faded ones, though the chief couplings are given whole.", "In the model this order is stable against every small turn, so no spiral, canting or other order lies lower.", "The response is on a k-mesh of 54 points, with a smearing of 0.05 eV.", "The remaining notes are on the crystal's structure and ground state.", "The magnetic order is undecided, since the lowest states are too close to rank with confidence. The spins lie 8.0 Å or more apart and hardly couple, so they would be paramagnetic at all but the lowest temperatures."]}, "run_times": {"this_property": ["r²SCAN+U single point (27 atoms, 32 k-points, spin-polarised, light settings): 24 s on 4 vCPUs (Intel Xeon).", "r²SCAN+U single point with exchange couplings (27 atoms, 54 k-points, spin-polarised): 8.1 min on 4 vCPUs (Intel Xeon).", "UppASD, classical Heisenberg Monte Carlo temperature scan with the model's ground state and spin waves (1 spin and 13 couplings per cell, supercells of some thousands of spins): 92 s on 2 vCPUs (AMD EPYC).", "Together these used 37 vCPU-minutes."]}}